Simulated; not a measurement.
{"formula": "TiV3O8", "space_group": "Cc", "property": "magnetic ordering temperature, exchange couplings and magnons", "method": {"name": "r²SCAN+U (U = 1.4 eV on Ti and 1 eV on V) fit to collinear orders' energies, with a classical Monte Carlo", "program": "The DFT code and UppASD 6.0.2", "known_error": "On oxides and fluorides with a U it was mostly too low, and came within a quarter of the measured ordering temperature for 7 of 9 in our first test but only 1 of 11 in a second, where it gave 0.1 to 2 times the measured one, and it was far too high for a ferromagnetic iodide."}, "notes": ["These values belong to the calculated collinear order, which may well not be the real one, and another order would have others.", "The couplings are from the energies of collinear orders, with the relaxed crystal held. 25 runs were made, in cells of up to 48 atoms. The k-meshes have 32 to 80 points.", "The Curie–Weiss temperature is much rougher than an ordering temperature, and can have the wrong sign where couplings compete.", "A coupling's neighbours are the number of such pairs that an atom of its first site has, on average.", "With the same couplings, quantum spins S would have mean-field and Curie–Weiss temperatures (S + 1)/S times as large as these classical ones.", "With a U the couplings and magnons may still be too strong. Classical spins order too low, which can hide that in the temperature.", "An element's sites are numbered as they come in the structure.", "The remaining notes are on the crystal's structure and ground state.", "r²SCAN+U can choose the wrong magnetic order, or give one to a crystal that really has none.", "A U can give moments to a compound with one d electron that really has none, as it does the metal SrVO₃, and VO₂, whose ions really pair."], "caution": "Some of these results are doubtful; see the notes after them.", "values": {"curie_temperature_K": 38, "mean_field_temperature_K": 131, "curie_weiss_temperature_K": 124, "model_keeps_the_order": true, "magnon_bandwidth_meV": 130, "mean_spins_with_what_they_induce_μB": {"V1": 1.0, "V2": 1.0, "V3": 1.0}, "chief_couplings": [{"pair": "V1–V2", "distance_Å": 2.95, "neighbours": 1, "J_meV": 6.2}, {"pair": "V1–V3", "distance_Å": 3.19, "neighbours": 1, "J_meV": 2.7}, {"pair": "V1–V3", "distance_Å": 3.59, "neighbours": 1, "J_meV": 18.8}, {"pair": "V1–V3", "distance_Å": 4.77, "neighbours": 1, "J_meV": 1.9}, {"pair": "V2–V3", "distance_Å": 3.68, "neighbours": 1, "J_meV": 14.0}, {"pair": "V1–V1", "distance_Å": 3.71, "neighbours": 2, "J_meV": 4.4}]}, "structure": {"cell": {"a": 14.854, "b": 3.713, "c": 12.198, "beta": 124.21}, "sites": [["Ti", "4a", 0, 0.2423, 0], ["V", "4a", 0.0187, 0.3023, 0.3102], ["V", "4a", 0.2085, 0.2002, 0.2955], ["V", "4a", 0.2268, 0.2585, 0.6087], ["O", "4a", 0.0098, 0.2451, 0.8318], ["O", "4a", 0.0329, 0.2577, 0.486], ["O", "4a", 0.0462, 0.2439, 0.1798], ["O", "4a", 0.1757, 0.2505, 0.4225], ["O", "4a", 0.1894, 0.2417, 0.1141], ["O", "4a", 0.2104, 0.2595, 0.7624], ["O", "4a", 0.3602, 0.2538, 0.6851], ["O", "4a", 0.36, 0.2524, 0.4169]], "relaxed_in": "r²SCAN+U (U = 1.4 eV on Ti and 1 eV on V)", "starting_structure": "a calculated one from the Alexandria database"}, "ground_state": {"method": "r²SCAN+U", "program": "dft", "energy_above_hull_meV_per_atom": 18, "magnetic_order": "ferromagnetic", "kind_of_order_is_decided_in_this_method": false}, "notes_on_the_results": {"notes": ["They are fitted to E = −Σ J e·e over pairs of unit vectors, so a positive J favours parallel spins. There are 16 couplings, out to 5.2 Å, which take in those of longer bonds. Of the couplings, 10 are too small to tell from none, and taken as none. The fit has no separate term for 2 bonds within that reach. The fit misses the energies by 0.95 meV per spin, where those energies span 28 meV per spin. With only 7 of the couplings it misses by 1.2, so the others may be standing in for something else, and the results are rough.", "All of one atom's couplings add up to: V1 +38.4, V2 +20.2, V3 +37.5 meV.", "In the model this order is stable against every small turn, so no spiral, canting or other order lies lower.", "In one direction its order has next to no stiffness, since its layers or chains are hardly coupled or since couplings cancel, and a lone layer or chain of such spins never quite orders. So the Monte Carlo's figure is only an estimate: the temperature at which the order spreads across the finite sample that was simulated, or across one of its layers. Whether and where the real crystal orders would depend on its anisotropy and on quantum fluctuations, which are left out.", "The magnons are from linear spin-wave theory without anisotropy, and some spins twist almost freely, at least in one direction, so no stiffness is given for the long waves.", "The remaining notes are on the crystal's structure and ground state.", "The magnetic order is undecided, since the lowest states are too close to rank with confidence.", "The gap depends on the order: in r²SCAN+U and on the same k-points, another state, with opposed spins and no net moment, has a gap that is 0.25 eV wider."]}, "run_times": {"this_property": ["r²SCAN+U single point, 25 runs (spin-polarised): from 19 s (24 atoms, 80 k-points) to 1.7 min (48 atoms, 32 k-points) on 16 vCPUs, summing to 21 min.", "UppASD, classical Heisenberg Monte Carlo temperature scan with the model's ground state and spin waves (6 spins and 12 couplings per cell, supercells of some thousands of spins): 29 s on 16 vCPUs (Intel Xeon).", "Together these used 5.9 vCPU-hours."]}}